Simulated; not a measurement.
{"formula": "Mg3V2O8", "space_group": "R-3m", "property": "point defect", "of": {"defect": "Tm on Mg's site"}, "method": {"name": "HSE06 supercell at one k-point, with the atoms held where r²SCAN left them after a search in PBEsol, and corrected for its size, with the 4f electrons of Tm held in the core, as many as Tm³⁺ has", "program": "VASP 6.6.1, with our DFT code for the band gap and the permittivities, and pydefect 0.10.1 for the correction", "known_error": "This sort of defect wasn't checked systematically, but donors' levels deeper than 0.1 eV were 0.3 eV from measured ones on average, and anion vacancies' 0.5 eV; any level at which the 4f shell of Tm gains or loses an electron is missing, and so is any charge that needs one."}, "notes": ["Charges from +1 to −1 were calculated, in a supercell of 78 atoms whose images lie 9.8 Å apart. There, at one mean-value k-point, away from Γ, VASP relaxed eleven defect structures with PBEsol, and then, with r²SCAN, the best at each charge that the defect held. A relaxation stops, often at its first step in the second functional, once it is predicted to gain under 4 meV more in the first or 8 meV in the second, and that gain is counted. One that runs out of steps may have up to 50 meV left. The size correction (after Kumagai and Oba) uses a static permittivity of 8.4 to 9.3 by axis.", "Only the nearest neighbours are listed, so longer bonds may be left out.", "In such a compound of V, HSE06's gap may be too wide as well as too narrow, and the levels' depths err with it.", "The remaining notes are on the crystal's structure and ground state.", "In our tests on thirteen oxides of pentavalent V, the gap in r²SCAN was from 13% narrower than the measured one to 30% wider, and more often wider."], "caution": "Some of these results are doubtful; see the notes after them.", "structure": {"cell": {"a": 5.992, "c": 13.728}, "sites": [["Mg", "9d", 0.5, 0, 0.5], ["V", "6c", 0, 0, 0.3759], ["O", "6c", 0, 0, 0.2445], ["O", "18h", 0.154, 0.846, 0.5824]], "relaxed_in": "r²SCAN", "starting_structure": "a calculated one from the Materials Project"}, "values": {"host_band_gap_eV": 4.98, "stable_charges": [1, 0], "transition_levels": [{"charges": "+1/0", "above_valence_band_eV": 4.2, "below_conduction_band_eV": 0.77}]}, "ground_state": {"method": "r²SCAN", "program": "our DFT code", "energy_above_hull_meV_per_atom": 19, "magnetic_order": "none"}, "notes_on_the_results": {"notes": ["VASP then ran HSE06 on two of the defect's structures and on the perfect cell, with the atoms held. Those are the states that were stable in r²SCAN or might become so, and the hybrid hasn't tested any other charge. The valence-band top is the perfect cell's highest level, moved by r²SCAN's step from its k-point to the true top, and the gap of 5.0 eV is HSE06's by our DFT code.", "As the Fermi level rises through the gap, the defect's charge goes from +1 to 0. (+1/0) lies 4.20 eV above the valence-band top and 0.77 eV below the conduction-band bottom. No negative state was found to be stable in the gap.", "Counting from the valence-band top, the study from r²SCAN's energies, in the same gap, has (+1/0) at 3.97 eV.", "At a charge of +1, it has 6 O at 2.15 to 2.20 Å, where Mg had 6 O at 2.03 to 2.13 Å. At a charge of 0, with one unpaired electron and 76% of the atoms' spin on one V, it has 6 O at 2.17 to 2.20 Å, where Mg had 6 O at 2.03 to 2.13 Å.", "At a charge of 0, HSE06 leaves a force of 3.0 eV/Å, net of any in the perfect cell, on an atom, so that state might gain up to some tenths of an eV by relaxing.", "The 4f electrons of Tm are held in the core, so any band edge, level or trapping that they would bring is left out. At a charge of −1 the extra electrons spread widely from each of the search's usual starting structures that settled in PBEsol, whose conduction band lies too low. A DX centre isn't ruled out.", "The remaining notes are on the crystal's structure and ground state.", "The crystal lies 19 meV per atom above another structure of this formula, one from the Materials Project in space group Cmce."]}, "run_times": {"this_property": ["Our DFT code, r²SCAN single point (13 atoms, 4×4×4 k-mesh): 5 s on 4 vCPUs (AMD EPYC).", "Our DFT code, HSE06 single point with band energies (13 atoms, 50 k-points, bands at 4 k-points): 32 s on 16 vCPUs (AMD EPYC).", "Our DFT code, r²SCAN single point with band energies (13 atoms, 5×5×5 k-mesh, bands at 4 k-points): 6 s on 4 vCPUs (AMD EPYC).", "Our DFT code, r²SCAN DFPT Γ-point phonons, permittivity and Born charges with their ground state (13 atoms, 4×4×4 k-mesh, further k-points of its own for the field's response): 18 s on 16 vCPUs (AMD EPYC).", "pydefect, finite-size charge corrections, 12 runs: 2 to 3 s each on 4 vCPUs, summing to 30 s.", "Its runs, timed or not, include those on the perfect crystal, and the semilocal search for the defect's structures."]}}